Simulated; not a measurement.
{"formula": "Ir4ZnAl3", "space_group": "R-3m", "property": "relaxed structure and formation energy", "method": {"name": "r²SCAN", "program": "our DFT code", "known_error": "On alloys and other crystals with few anions or none in our tests, it missed measured formation enthalpies by 0.05 eV per atom and volumes by 1.5% on average. Its competing phases and elements may have used any of our builds. Put on one zero, their energies agreed within 0.13 meV per atom in nine of ten, but about one magnetic run in fifty ended in another state."}, "notes": ["A learned potential took the relaxation's first steps, and DFT finished it. No distortion of lower symmetry was looked for, except any that an order of spins or orbitals brings, so the crystal may be unstable against one.", "The values with spin–orbit coupling rest on a further run, with no atom moved. All the others leave it out. In our tests on six compounds, our DFT code and VASP differed by 0.01 eV per atom on average in the coupling's effect on the formation energy.", "The hull is built from a list of measured and predicted phases of these elements, in the same method. Most of those were relaxed by a learned potential and then loosely by DFT, which in a few left the potential's cell as it was.", "In our tests the cohesive energies of 22 transition metals missed by 0.4 eV per atom on average, and a compound carries its elements' errors in proportion.", "The states at the Fermi level are averaged over about 0.1 eV.", "A label such as Ir1 counts that element's sites, in the structure's order.", "The formation energy is relative to fcc Ir, hcp Zn and fcc Al."], "structure": {"cell": {"a": 4.231, "c": 20.747}, "sites": [["Ir", "6c", 0, 0, 0.1265], ["Ir", "6c", 0, 0, 0.3766], ["Zn", "3a", 0, 0, 0], ["Al", "3b", 0, 0, 0.5], ["Al", "6c", 0, 0, 0.2512]], "relaxed_in": "r²SCAN", "before_relaxation": {"source": "a guess, made by putting other elements into another crystal's structure, and relaxing or resizing it with learned potentials", "space_group": "R-3m", "cell": {"a": 4.235, "c": 20.753}, "sites": [["Ir", "6c", 0, 0, 0.1264], ["Ir", "6c", 0, 0, 0.3767], ["Zn", "3a", 0, 0, 0], ["Al", "3b", 0, 0, 0.5], ["Al", "6c", 0, 0, 0.2515]]}}, "values": {"formation_energy_eV_per_atom": -0.89, "energy_above_hull_meV_per_atom": 0, "cohesive_energy_eV_per_atom": 5.98, "band_gap_eV": 0.0, "states_at_fermi_level_per_eV_per_atom": 0.13, "unenhanced_sommerfeld_coefficient_mJ_per_K2_per_mol_of_atoms": 0.32, "density_g_per_cm3": 14.17, "volume_Å3_per_atom": 13.4, "magnetic_order": "none", "formation_energy_with_spin_orbit_eV_per_atom": -0.862, "band_gap_with_spin_orbit_eV": 0.0, "states_at_fermi_level_with_spin_orbit_per_eV_per_atom": 0.14, "dimensions_of_bonding": 3, "is_polar": false, "nearest_neighbours_Å": {"Ir–Al": 2.56, "Ir–Zn": 2.6}, "neighbours": {"Ir1": "7 Al (3 at 2.58, 1 at 2.59 and 3 at 2.61 Å), 1 Zn at 2.62 Å and 6 Ir (3 at 2.96 and 3 at 2.99 Å)", "Ir2": "5 Al (1 at 2.56, 3 at 2.57 and 1 at 2.60 Å), 3 Zn at 2.60 Å and 6 Ir (3 at 2.99 and 3 at 3.03 Å)", "Zn": "8 Ir (6 at 2.60 and 2 at 2.62 Å) and 6 Al at 2.98 Å", "Al1": "8 Ir (2 at 2.56 and 6 at 2.58 Å) and 6 Al at 3.01 Å", "Al2": "8 Ir at 2.57 to 2.61 Å, 3 Zn at 2.98 Å and 3 Al at 3.01 Å"}, "lowest_mixture_of_other_formulas": [{"formula": "Ir3ZnAl2", "space_group": "P4/mmm", "share_of_atoms": 0.5, "formation_energy_eV_per_atom": -0.823, "structure_is_from": "Alexandria"}, {"formula": "Ir6ZnAl5", "space_group": "Cmmm", "share_of_atoms": 0.5, "formation_energy_eV_per_atom": -0.949, "structure_is_from": "Alexandria"}], "energy_above_that_mixture_meV_per_atom": -4}, "notes_on_the_results": {"notes": ["Another structure of this formula, one from Alexandria in space group Pmmm, lies 7 meV per atom above the crystal.", "The relaxed crystal is itself among the listed phases, one built by analogy with a form of Sc₄ZnAl₃.", "No lower state came from starting with parallel spins."]}, "run_times": {"relaxation_and_ground_state": ["The learned potential PET-MAD, first guess at the structure, which DFT may not use (8 atoms): 11 s on 4 vCPUs (AMD EPYC).", "Our DFT code, r²SCAN single point, 5 runs (8 atoms): from 7 s (338 k-points, light settings) to 10 s (338 k-points, spin-polarised, light settings) on 4 vCPUs (AMD EPYC), summing to 43 s.", "Our DFT code, r²SCAN relaxation (8 atoms, 392 k-points, 4 steps): 11 s on 4 vCPUs (AMD EPYC).", "Our DFT code, r²SCAN relaxation (8 atoms, 864 k-points, 4 steps): 9 s on 16 vCPUs (AMD EPYC).", "Our DFT code, r²SCAN single point with band energies (8 atoms, 500 k-points, bands at 213 k-points): 9 s on 16 vCPUs (AMD EPYC).", "Our DFT code, r²SCAN single point with density of states (8 atoms, 196 k-points, 1,568-point k-mesh for the density of states): 13 s on 4 vCPUs (AMD EPYC).", "Our DFT code, r²SCAN+SOC single point with density of states (8 atoms, 196 k-points, 1,568-point k-mesh for the density of states): 14 s on 16 vCPUs (AMD EPYC).", "Together these used 14 vCPU-minutes."]}}